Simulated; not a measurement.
{"formula": "Nb5GaGe2", "space_group": "I4/mcm", "property": "relaxed structure and formation energy", "method": {"name": "r²SCAN", "program": "dft", "known_error": "On alloys and other crystals with few anions or none in our tests, it missed measured formation enthalpies by 0.05 eV per atom and volumes by 1.5% on average. Its competing phases and elements may have used any of our builds. Put on one zero, their energies agreed within 0.13 meV per atom in nine of ten, but about one magnetic run in fifty ended in another state."}, "notes": ["A learned potential took the relaxation's first steps, and DFT finished it. No distortion of lower symmetry was looked for, except any that an order of spins or orbitals brings, so the crystal may be unstable against one.", "The hull is built from a list of measured and predicted phases of these elements, in the same method. Most of those were relaxed by a learned potential and then loosely by DFT, which in a few left the potential's cell as it was.", "In our tests the cohesive energies of 22 transition metals missed by 0.4 eV per atom on average, and a compound carries its elements' errors in proportion.", "The states at the Fermi level are averaged over about 0.1 eV.", "A label such as Nb1 counts that element's sites, in the structure's order.", "The formation energy is relative to bcc Nb, α-Ga and diamond Ge.", "Our list of phases has no other structure of this formula, so none was compared."], "values": {"formation_energy_eV_per_atom": -0.521, "energy_above_hull_meV_per_atom": 0, "cohesive_energy_eV_per_atom": 5.87, "band_gap_eV": 0.0, "states_at_fermi_level_per_eV_per_atom": 0.61, "unenhanced_sommerfeld_coefficient_mJ_per_K2_per_mol_of_atoms": 1.45, "density_g_per_cm3": 8.45, "volume_Å3_per_atom": 16.69, "magnetic_order": "none", "dimensions_of_bonding": 3, "is_polar": false, "nearest_neighbours_Å": {"Ga–Ga": 2.56, "Nb–Nb": 2.56, "Nb–Ge": 2.7}, "neighbours": {"Nb1": "10 Nb (2 at 2.56 and 8 at 3.21 Å) and 4 Ge at 2.70 Å", "Nb2": "4 Ge (1 at 2.71, 1 at 2.72 and 2 at 2.95 Å), 2 Ga at 2.72 Å and 9 Nb at 2.91 to 3.40 Å", "Ga": "2 Ga at 2.56 Å and 8 Nb at 2.72 Å", "Ge": "10 Nb at 2.70 to 2.95 Å"}, "shortest_distances_of_other_pairs_Å": {"Ge–Ge": 3.55}, "lowest_mixture_of_other_formulas": [{"formula": "Nb5Ge3", "space_group": "I4/mcm", "share_of_atoms": 0.5, "formation_energy_eV_per_atom": -0.555, "structure_is_from": "Alexandria"}, {"formula": "Nb5Ga2Ge", "space_group": "I4/mcm", "share_of_atoms": 0.5, "formation_energy_eV_per_atom": -0.477, "structure_is_from": "Alexandria"}], "energy_above_that_mixture_meV_per_atom": -5}, "structure": {"cell": {"a": 10.221, "c": 5.111}, "sites": [["Nb", "4b", 0, 0.5, 0.25], ["Nb", "16k", 0.0764, 0.2223, 0], ["Ga", "4a", 0, 0, 0.25], ["Ge", "8h", 0.1649, 0.6649, 0]], "relaxed_in": "r²SCAN", "before_relaxation": {"source": "a guess, made by putting other elements into another crystal's structure, and relaxing or resizing it with learned potentials", "space_group": "I4/mcm", "cell": {"a": 10.211, "c": 5.123}, "sites": [["Nb", "4b", 0, 0.5, 0.25], ["Nb", "16k", 0.0761, 0.2218, 0], ["Ga", "4a", 0, 0, 0.25], ["Ge", "8h", 0.1652, 0.6652, 0]]}}, "notes_on_the_results": {"notes": ["The relaxed crystal is itself among the listed phases, one built by analogy with a form of Nb₅GaSn₂.", "No lower state came from starting with parallel or opposed spins."]}, "run_times": {"relaxation_and_ground_state": ["The learned potential PET-MAD, first guess at the structure, which DFT may not use (16 atoms): 17 s on 4 vCPUs (AMD EPYC).", "r²SCAN single point, 7 runs (16 atoms): from 16 s (160 k-points, light settings) to 30 s (160 k-points, spin-polarised, light settings) on 4 vCPUs (AMD EPYC), summing to 2.9 min.", "r²SCAN single point, 4 runs (spin-polarised, light settings): from 16 s (32 atoms, 80 k-points) to 19 s (16 atoms, 160 k-points) on 16 vCPUs, summing to 71 s.", "r²SCAN relaxation (16 atoms, 160 k-points, 5 steps): 8 s on 16 vCPUs (AMD EPYC).", "r²SCAN single point with band energies (16 atoms, 160 k-points, bands at 129 k-points): 16 s on 16 vCPUs (AMD EPYC).", "Together these used 38 vCPU-minutes."]}}